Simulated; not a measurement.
{"formula": "Pd2CuIn", "space_group": "I4/mmm", "property": "plasma frequency and Fermi velocity", "method": {"name": "r²SCAN", "program": "The DFT code and BoltzTraP2 26.3.1", "known_error": "In our tests on 28 metals, its plasma frequencies missed the measured ones by 13% in the median and were mostly too high, most of all in the magnets Fe and FeSn, at 1.7 and 2.6 times the measured."}, "notes": ["BoltzTraP2 interpolated the bands from 301 irreducible k-points. The sums over the Fermi surface are at 300 K, without spin–orbit coupling. The plasma frequency is Drude's, unscreened. All electrons are taken to have one mean free path λ, which isn't calculated. Correlations that make electrons heavier are left out."], "caution": "The crystal's structure or ground state is in some doubt; see the notes after the results.", "structure": {"cell": {"a": 4.095, "c": 7.264}, "sites": [["Pd", "4d", 0, 0.5, 0.25], ["Cu", "2a", 0, 0, 0], ["In", "2b", 0, 0, 0.5]], "relaxed_in": "r²SCAN", "starting_structure": "a calculated one from the Open Quantum Materials Database"}, "values": {"plasma_frequency_eV": 7.06, "rms_fermi_velocity_1e5_m_per_s": 11.0, "resistivity_times_mean_free_path_1e-16_ohm_m2": 11.0, "lowest_plasma_frequency_eV": 6.16, "highest_plasma_frequency_eV": 8.58, "resistivity_times_mean_free_path_along_best_axis_1e-16_ohm_m2": 7.64, "resistivity_times_mean_free_path_along_worst_axis_1e-16_ohm_m2": 14.2}, "ground_state": {"method": "r²SCAN", "program": "dft", "energy_above_hull_meV_per_atom": 0, "magnetic_order": "none"}, "notes_on_the_results": {"notes": ["The plasma frequency is 6.16 eV in the ab plane and 8.58 along c, with a root mean square of 7.06. On their own k-mesh, these sums have 0.24 states per eV and atom at the Fermi level.", "The resistivity times λ is 14.2 × 10⁻¹⁶ Ω m² in the ab plane and 7.64 along c, with a harmonic mean of 11.0.", "The remaining notes are on the crystal's structure and ground state.", "Learned potentials relaxed some other structures of this formula and put them higher, and DFT didn't calculate them, so one may still be lower."]}, "run_times": {"this_property": ["r²SCAN single point with band energies, 3 runs (4 atoms, 800 k-points): from 13 s (bands at 114 k-points) to 20 s (bands at 320 k-points) on 4 vCPUs (AMD EPYC), summing to 47 s.", "BoltzTraP2, band interpolation and Boltzmann transport, 2 runs (4 atoms, 3 bands): 8 s (114 irreducible k-points) and 8 s (301 irreducible k-points) on 4 vCPUs (Intel Xeon).", "Together these used 4.2 vCPU-minutes."]}}